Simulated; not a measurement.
{"formula": "Sc13Mg2", "space_group": "P-1", "property": "orbital make-up of the electronic states", "method": {"name": "r²SCAN, with Löwdin's projections of the states", "program": "our DFT code", "known_error": "In our tests on 61 crystals, our DFT code and VASP agreed within 0.05 eV on a centre and 1 point on a share nine times in ten, but another choice of orbitals often changes a share by 10 to 60% of itself, and typically moves a centre by 0.1 eV, or by 0.3 for an early metal's d and 0.7 for a metal's p."}, "notes": ["Our DFT code projects the states on free atoms' orbitals, made orthogonal by Löwdin's method, and our own script averages over energy, so counts and shares are approximate.", "A shell's centre is the mean energy of the middle 80% of its filled states, over all its element's atoms, and its marks are the means around their 10% and 90% points. Its count includes its share of the bonds, so a formally empty shell has one too.", "Energies are from the Fermi level, and states are counted down to −17 eV. A shell may have gaps between its marks, so its centre is a mean and needn't be a level. Weight in a distant band can pull a mark far out, and the centre too.", "Densities of states are of both spins, and are converged to about 5%, except beside narrow peaks and in dips. Those at the Fermi level are averaged over about 0.1 eV, so beside a steep edge they take in its tail.", "The rest of the states lies in shells that aren't named, such as most elements' outer s, or in no orbital, as between the atoms. Most metals' empty p shells aren't projected on, so their neighbours' counts and shares take in part of that weight.", "The d shell of Sc is wide enough to take in part of the neighbours' states, so its weight in the filled states and at the Fermi level can be too high."], "caution": "The crystal's structure or ground state is in some doubt; see the notes after the results.", "structure": {"cell": {"a": 6.281, "b": 7.958, "c": 8.272, "alpha": 65.74, "beta": 79.2, "gamma": 83.05}, "sites": [["Sc", "1a", 0, 0, 0], ["Sc", "2i", 0.1233, 0.4834, 0.7576], ["Sc", "2i", 0.197, 0.2209, 0.1554], ["Sc", "2i", 0.254, 0.9457, 0.5757], ["Sc", "2i", 0.3155, 0.6691, 0.9721], ["Sc", "2i", 0.3809, 0.4064, 0.3873], ["Sc", "2i", 0.4761, 0.14, 0.7968], ["Mg", "2i", 0.0645, 0.75, 0.3832]], "relaxed_in": "r²SCAN", "starting_structure": "a calculated one from the Alexandria database"}, "values": {"filled_shells": {"Sc 3d": {"electrons_per_atom": 1.9, "centre_eV": -0.84, "lower_mark_eV": -2.1, "upper_mark_eV": -0.2}}, "states_at_the_fermi_level_per_eV_per_atom": 1.1, "mean_states_per_eV_per_atom_in_ranges_from_the_fermi_level": {"−1.5 to 0 eV": 1.12, "−0.3 to 0 eV": 1.27, "0 to 0.3 eV": 1.2, "0 to 1.5 eV": 1.47}, "shares_at_the_fermi_level_percent": {"Sc 3d": 82, "the rest": 18}, "states_at_the_fermi_level_per_eV_per_atom_of_its_element": {"Sc 3d": 1.05}}, "ground_state": {"method": "r²SCAN", "program": "our DFT code", "energy_above_hull_meV_per_atom": 66, "magnetic_order": "ferromagnetic", "kind_of_order_is_decided_in_this_method": false}, "notes_on_the_results": {"notes": ["Within 1.5 eV of the Fermi level the density of states, per eV and atom and averaged over about 0.1 eV, is highest (1.65) at +1.45 eV. Within 1.5 eV of the Fermi level it is lowest (0.71) at the lower end of that range.", "The remaining notes are on the crystal's structure and ground state.", "The magnetic order is undecided, since the lowest states are too close to rank with confidence. DFT often gives a metal weak moments that the real one lacks, so this one's may not be real."]}, "run_times": {"this_property": ["Our DFT code, r²SCAN single point with density of states (15 atoms, 150 k-points, 891-point k-mesh for the density of states, spin-polarised): 2.5 min on 16 vCPUs (AMD EPYC)."]}}